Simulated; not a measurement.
{"formula": "BaHgSe2", "space_group": "Pmc2_1", "property": "point defect", "of": {"defect": "F on Se's site", "site": ["Se", "2b", 0.5, 0.0164, 0.2755]}, "method": {"name": "r²SCAN+rVV10 supercell at one k-point, searched from several starting structures in PBEsol, corrected for its size, and set against HSE06's band edges", "program": "VASP 6.6.1, with our DFT code for the band edges and the permittivity, and pydefect 0.10.1 for the correction"}, "notes": ["Charges from +1 to −1 were calculated, in a supercell of 64 atoms whose images lie 11.6 Å apart. There, at one mean-value k-point, away from Γ, VASP relaxed 13 defect structures with PBEsol, and then, with r²SCAN+rVV10, the best at each charge that the defect held. A relaxation stops, often at its first step in the second functional, once it is predicted to gain under 4 meV more in the first or 8 meV in the second, and that gain is counted. One that runs out of steps may have up to 50 meV left. The size correction (after Kumagai and Oba) uses a static permittivity of 13.6 to 16.4 by axis. Of three sites it is on the one that is lowest at a charge of +1, by 0.37 and 0.41 eV in PBEsol. Its other charges were started only there, and on another site its levels may differ. Of the four sites that Se has, only three were calculated.", "F₂ is taken as no richer than at 1000 K and 1 bar, and all else is at 0 K.", "Only the nearest neighbours are listed, so longer bonds may be left out.", "The remaining notes are on the crystal's structure and ground state.", "Without spin–orbit coupling, a narrow gap in r²SCAN+rVV10 of a compound of Sb, Te, Hg or Tl can be too wide as well as too narrow."], "structure": {"cell": {"a": 4.374, "b": 14.906, "c": 7.608}, "sites": [["Ba", "2a", 0, 0.1012, 0], ["Ba", "2a", 0, 0.3916, 0.3201], ["Hg", "2b", 0.5, 0.1433, 0.5066], ["Hg", "2b", 0.5, 0.3515, 0.8395], ["Se", "2a", 0, 0.2263, 0.621], ["Se", "2b", 0.5, 0.0164, 0.2755], ["Se", "2b", 0.5, 0.2603, 0.1116], ["Se", "2b", 0.5, 0.4701, 0.6113]], "relaxed_in": "r²SCAN+rVV10", "starting_structure": "a measured one from the Crystallography Open Database"}, "values": {"host_band_gap_eV": 1.56, "stable_charges": [1, -1], "transition_levels": [{"charges": "+1/-1", "above_valence_band_eV": 1.06, "below_conduction_band_eV": 0.5}], "formation_energy_with_fermi_level_at_valence_band_top_eV": {"+1": 0.27, "0": 1.56, "-1": 2.4}, "formation_energy_with_fermi_level_in_mid_gap_eV": 1.06, "growth_for_these_energies": {"favours_the_defect": "most", "chemical_potentials_from_elements_at_0_K_eV": {"F": -4.11, "Se": -0.51}, "in_equilibrium_with": ["elemental Hg", "solid BaF₂ from the Materials Project"]}, "capture_of_a_carrier": {"charge_before": -1, "captures": "hole", "zero_phonon_line_eV": 0.85, "relaxation_energy_eV": 0.55, "mean_phonon_energy_meV": 11, "huang_rhys_factor": 51.5, "classical_barrier_to_nonradiative_capture_eV": 0.04, "emission_peak_if_radiative_eV": null, "emission_width_at_300_K_eV": null}}, "ground_state": {"method": "r²SCAN+rVV10", "program": "our DFT code", "energy_above_hull_meV_per_atom": 0, "magnetic_order": "none"}, "notes_on_the_results": {"notes": ["Aligned by the mean electrostatic potential, HSE06's valence-band top lies 0.25 eV below r²SCAN+rVV10's, and its conduction-band bottom 0.16 eV above r²SCAN+rVV10's, whose gap is 1.15 eV with the supercell's settings. These values leave out spin–orbit coupling, which narrows the ground state's gap by 0.08 eV. Unless it is said below, a deep level stays put while those edges move, so its depth changes by that edge's shift.", "The level (+1/−1) takes more than one electron at once (negative U), and there the charge 0 lies 0.22 eV higher.", "At a charge of +1, it has 2 Ba at 2.62 Å and 1 Hg at 2.82 Å, where Se had 2 Hg at 2.58 to 3.14 Å and 4 Ba at 3.28 Å (of which 2 Ba are now 3.78 Å away and 1 Hg is now 3.77 Å away), and lies 0.8 Å off the site, and one Hg atom has moved 0.7 Å away from the defect's site. At a charge of −1, it has 2 Ba at 2.54 Å and 2 Hg at 2.63 to 3.08 Å, where Se had 2 Hg at 2.58 to 3.14 Å and 4 Ba at 3.28 Å (of which 2 Ba are now 4.13 to 4.16 Å away), and lies 1.3 Å off the site.", "At a charge of −1 the defect can capture a hole from the valence-band top, which frees 0.85 eV. The atoms then move, by 11.3 amu^½ Å in mass-weighted distance, and give 0.55 eV to phonons, so the emission peaks at 0.29 eV. Of that relaxation, 0.09 eV is the correction for the cell's size, mostly for the ions' polarisation beyond it. The motion and its forces are only those within the cell. By the forces that set off that motion, the phonons' mean energy is 11 meV, and so the Huang–Rhys factor is 51. That makes the band 0.18 eV wide at half its height in the cold, and 0.40 eV at 300 K. The two states' parabolas cross 0.04 eV up, which is the classical barrier to capture without light. Any error in HSE06's gap passes into these energies. This capture is at the level (0/−1), 0.85 eV above the valence-band top and 0.72 eV below the conduction-band bottom. That isn't among the levels above, since the state at a charge of 0 misses being stable by 0.22 eV where it comes nearest. In that state, with one unpaired electron and 66% of the atoms' spin on one Hg and two Se, it has 2 Ba at 2.59 Å and 1 Hg at 2.72 Å, where Se had 2 Hg at 2.58 to 3.14 Å and 4 Ba at 3.28 Å (of which 2 Ba are now 3.87 Å away and 1 Hg is now 3.26 Å away), and lies 1.0 Å off the site. Stiff modes rule the phonons' mean energy, so the Huang–Rhys factor is a lower bound. By these energies so much of what the capture frees goes to phonons that it would hardly give light, so its peak and width are only for information. In our tests in GaN, this method's emission peaks were 0.15 to 0.9 eV too low."], "on_the_method": {"known_error": "Twenty donors' levels were 0.15 eV from measured ones on average, but the seven deeper than 0.1 eV were 0.4 off and the worst 1.4; formation energies were 0.5 eV off for Schottky and Frenkel pairs, nearly all in halides, and a like calculation of neutral oxygen vacancies was 0.8 eV off."}}, "run_times": {"this_property": ["Our DFT code, r²SCAN single point, 2 runs (16 atoms): 19 s (24 k-points) and 53 s (80 k-points) on 4 vCPUs (AMD EPYC).", "Our DFT code, r²SCAN single point with band energies (16 atoms, 24 k-points, bands at 44 k-points): 22 s on 16 vCPUs (Intel Xeon).", "Our DFT code, r²SCAN single point with band energies, 2 runs (16 atoms, 24 k-points): 22 s (bands at 7 k-points) and 26 s (bands at 8 k-points) on 4 vCPUs (AMD EPYC).", "Our DFT code, HSE06 single point with band energies (16 atoms, 30 k-points, bands at 2 k-points): 3.6 min on 32 vCPUs (Intel Xeon).", "Our DFT code, r²SCAN single point with band energies (16 atoms, 40 k-points, bands at 4 k-points): 28 s on 4 vCPUs (AMD EPYC).", "Our DFT code, r²SCAN DFPT Γ-point phonons, permittivity and Born charges with their ground state (16 atoms, 60 k-points, 180-point k-mesh for the density and further k-points of its own for the field's response): 4.5 min on 16 vCPUs (AMD EPYC).", "pydefect, finite-size charge corrections, 12 runs: 2 to 3 s each on 4 vCPUs (AMD EPYC), summing to 26 s.", "Its runs, timed or not, include those on the perfect crystal, and any on an element, but not those behind its hull of competing phases."]}}